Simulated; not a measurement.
{"formula": "Ca2MgSb2", "space_group": "Cmc2_1", "property": "Bader charges", "method": {"name": "r²SCAN+rVV10, with Bader's analysis of the density", "program": "our DFT code", "known_error": "In our tests on over 100 crystals, our DFT code's and VASP's mean charges of an element differed by 0.01 e in the median, and by about 0.3 e at most, in perchlorates, where our DFT code's match a calculation with all the electrons."}, "notes": ["Sites are numbered by element in the order of the structure's list, and are given only where an element's atoms differ by 0.05 e or more.", "A Bader charge is not an oxidation state: in a salt it's usually smaller, and in an alloy it also counts how the atoms share the space.", "Our own script averages the atoms' charges, and gives any maximum of the density on a bond between two like atoms of a non-metal or metalloid to those atoms.", "The values leave out spin–orbit coupling.", "The remaining notes are on the crystal's structure and ground state.", "Without spin–orbit coupling, a narrow gap in r²SCAN+rVV10 of a compound of Sb, Te, Hg or Tl can be too wide as well as too narrow.", "With spin–orbit coupling a gap in r²SCAN+rVV10 is usually too narrow, so it needn't be nearer the real one than the gap without."], "values": {"mean_charges_e": {"Ca": 1.41, "Mg": 1.53, "Sb": -2.18}, "charges_of_unlike_sites_e": {"Ca1": 1.38, "Ca2": 1.45}, "mean_basin_volumes_Å3": {"Ca": 15.7, "Mg": 7.5, "Sb": 54.6}}, "structure": {"cell": {"a": 4.631, "b": 17.309, "c": 7.39}, "sites": [["Ca", "4a", 0, 0.0254, 0], ["Ca", "4a", 0, 0.1987, 0.3209], ["Mg", "4a", 0, 0.4013, 0.1663], ["Sb", "4a", 0, 0.177, 0.767], ["Sb", "4a", 0, 0.4349, 0.7834]], "relaxed_in": "r²SCAN+rVV10", "starting_structure": "a calculated one from the Open Quantum Materials Database"}, "ground_state": {"method": "r²SCAN+rVV10", "program": "our DFT code", "energy_above_hull_meV_per_atom": 0, "magnetic_order": "none"}, "run_times": {"this_property": ["Our DFT code, r²SCAN+rVV10 single point with Bader charges (10 atoms, 160 k-points): 37 s on 4 vCPUs (AMD EPYC)."]}}